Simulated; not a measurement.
{"formula": "Ta5Co", "space_group": "C2/m", "property": "relaxed structure and formation energy", "method": {"name": "r²SCAN", "program": "dft", "known_error": "On magnetic metals in our tests, it missed measured formation enthalpies by 0.08 eV per atom and volumes by 2% on average. Its competing phases and elements may have used any of our builds. Put on one zero, their energies agreed within 0.13 meV per atom in nine of ten, but about one magnetic run in fifty ended in another state."}, "notes": ["A learned potential took the relaxation's first steps, and DFT finished it. No distortion of lower symmetry was looked for, except any that an order of spins or orbitals brings, so the crystal may be unstable against one.", "The values with spin–orbit coupling rest on a further run, with no atom moved and the spins started along c. All the others leave it out.", "The hull is built from a list of measured and predicted phases of these elements, in the same method. Most of those were relaxed by a learned potential and then loosely by DFT, which in a few left the potential's cell as it was.", "In our tests the cohesive energies of 22 transition metals missed by 0.4 eV per atom on average, and a compound carries its elements' errors in proportion.", "The states at the Fermi level are averaged over about 0.1 eV.", "A label such as Ta1 counts that element's sites, in the structure's order.", "The formation energy is relative to bcc Ta and ferromagnetic fcc Co (lower in r²SCAN than its usual form).", "Our list of phases has no other structure of this formula, so none was compared.", "r²SCAN puts the magnetic metals Cr, Fe and Co too low in energy beside many of their compounds, so one that has been made can seem unstable, most of all where that element is among its competing phases. In our tests, the formation energies of CoSb, Co₂P, Zr₂Co, HfCo₂, FeGe, FeSi and Cr₃Si lay about 0.1 to 0.2 eV per atom above measured ones, but those of Pt's alloys with Cr or Fe (CrPt₃, FePt, FePt₃ and Fe₃Pt) lay about as far below.", "r²SCAN can give a metal moments that are too large, or that the real one lacks, and can choose the wrong order."], "caution": "Some of these results are doubtful; see the notes after them.", "structure": {"cell": {"a": 10.292, "b": 3.274, "c": 6.327, "beta": 108.31}, "sites": [["Ta", "2a", 0, 0, 0], ["Ta", "4i", 0.3372, 0, 0.1759], ["Ta", "4i", 0.3408, 0, 0.6636], ["Co", "2c", 0, 0, 0.5]], "relaxed_in": "r²SCAN", "before_relaxation": {"source": "a calculated one from the Alexandria database", "space_group": "C2/m", "cell": {"a": 10.25, "b": 3.29, "c": 6.374, "beta": 108.47}, "sites": [["Ta", "2a", 0, 0, 0], ["Ta", "4i", 0.3368, 0, 0.1751], ["Ta", "4i", 0.3385, 0, 0.663], ["Co", "2c", 0, 0, 0.5]]}}, "values": {"formation_energy_eV_per_atom": -0.035, "energy_above_hull_meV_per_atom": 60, "cohesive_energy_eV_per_atom": 7.45, "band_gap_eV": 0.0, "states_at_fermi_level_per_eV_per_atom": 0.68, "unenhanced_sommerfeld_coefficient_mJ_per_K2_per_mol_of_atoms": 1.6, "density_g_per_cm3": 15.81, "volume_Å3_per_atom": 16.87, "magnetic_order": "antiferromagnetic", "kind_of_order_is_decided_in_this_method": false, "net_moment_μB_per_formula_unit": 0.0, "formation_energy_with_spin_orbit_eV_per_atom": -0.038, "band_gap_with_spin_orbit_eV": 0.0, "states_at_fermi_level_with_spin_orbit_per_eV_per_atom": 0.69, "dimensions_of_bonding": 3, "is_polar": false, "nearest_neighbours_Å": {"Ta–Co": 2.74, "Ta–Ta": 2.78}, "neighbours": {"Ta1": "12 Ta (8 at 2.78 to 2.81 and 4 at 3.27 to 3.29 Å) and 2 Co at 3.16 Å", "Ta2": "2 Co at 2.74 Å and 12 Ta at 2.81 to 3.29 Å", "Ta3": "2 Co at 2.74 Å and 11 Ta at 2.78 to 3.27 Å", "Co": "10 Ta (8 at 2.74 and 2 at 3.16 Å)"}, "shortest_distances_of_other_pairs_Å": {"Co–Co": 3.27}, "lowest_mixture_of_other_formulas": [{"formula": "Ta2Co", "space_group": "I4/mcm", "share_of_atoms": 0.5, "formation_energy_eV_per_atom": -0.18, "structure_is_from": "the Materials Project"}, {"formula": "Ta", "space_group": "P-42_1m", "share_of_atoms": 0.5, "formation_energy_eV_per_atom": -0.01, "lies_below_the_elements_reference": true, "structure_is_from": "the Materials Project"}], "energy_above_that_mixture_meV_per_atom": 60}, "notes_on_the_results": {"notes": ["The magnetic order is undecided, since the lowest states are too close to rank with confidence.", "A non-collinear magnetic order, of which none was calculated, is likely to be lower.", "In its magnetic order, a distortion shifts atoms by up to 0.01 Å, which is averaged out in the structure that is given."]}, "run_times": {"relaxation_and_ground_state": ["The learned potential PET-OMat, first guess at the structure, which DFT may not use (6 atoms): 9 s on 4 vCPUs (Intel Xeon).", "r²SCAN single point, 14 runs: from 5 s (6 atoms, 392 k-points, light settings) to 4.6 min (24 atoms, 120 k-points, spin-polarised, light settings) on 4 vCPUs, summing to 12 min.", "r²SCAN single point, 7 runs (spin-polarised): from 8 s (12 atoms, 196 k-points, light settings) to 46 s (24 atoms, 120 k-points, light settings) on 16 vCPUs, summing to 2.2 min.", "r²SCAN single point, 2 runs (24 atoms, spin-polarised): 4 s (120 k-points, light settings) and 5 s (288 k-points) on one H100 GPU.", "r²SCAN relaxation, 5 runs (spin-polarised): from 12 s (6 atoms, 432 k-points, 5 steps) to 2.8 min (24 atoms, 288 k-points, 4 steps) on 16 vCPUs, summing to 5.4 min.", "r²SCAN relaxation, 2 runs (spin-polarised): 33 s (12 atoms, 180 k-points, 5 steps) and 43 s (6 atoms, 972 k-points, 4 steps) on 4 vCPUs (AMD EPYC 9R45).", "r²SCAN single point with band energies (24 atoms, 288 k-points, bands at 322 k-points, spin-polarised): 8 s on one H100 GPU.", "r²SCAN single point with density of states (24 atoms, 60 k-points, 480-point k-mesh for the density of states, spin-polarised): 59 s on 16 vCPUs (AMD EPYC).", "r²SCAN+SOC single point with density of states (24 atoms, 60 k-points, 480-point k-mesh for the density of states): 10 min on 16 vCPUs (Intel Xeon).", "Together these used 6.0 vCPU-hours and 17 s of an H100."]}}